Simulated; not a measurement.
{"formula": "NaOCN", "space_group": "R3m", "property": "electric field gradients and quadrupole couplings", "method": {"name": "r²SCAN", "program": "dft", "known_error": "In our tests on 74 crystals, 83 quadrupole couplings of various elements lay typically 10% from the measured ones, and within 25% four times in five, though small ones can be far off."}, "notes": ["The gradients are for atoms at rest. Vzz is the tensor's principal value of largest size. A coupling is the size of eQVzz/h, for the isotope's tabulated quadrupole moment Q (Stone, IAEA, INDC(NDS)-0833, 2021).", "The remaining notes are on the crystal's structure and ground state.", "A real form can lie above another if it is made at high pressure or temperature. DFT can also misrank two forms, as r²SCAN puts rutile above anatase, and hcp Co above bcc.", "The gap in r²SCAN is typically 20 to 30% too narrow, by our tests."], "caution": "The crystal's structure or ground state is in some doubt; see the notes after the results.", "values": {"sites": {"Na": {"Vzz_1e21_V_per_m2": 0.37, "asymmetry": 0.0, "Vzz_axis": "along c", "isotope": "23Na", "quadrupole_coupling_size_MHz": 0.932, "highest_NQR_line_MHz": 0.466}, "C": {"Vzz_1e21_V_per_m2": -3.03, "asymmetry": 0.0}, "O": {"Vzz_1e21_V_per_m2": 11.6, "asymmetry": 0.0, "isotope": "17O", "quadrupole_coupling_size_MHz": 7.15, "highest_NQR_line_MHz": 2.15}, "N": {"Vzz_1e21_V_per_m2": -0.99, "asymmetry": 0.0, "isotope": "14N", "quadrupole_coupling_size_MHz": 0.489, "highest_NQR_line_MHz": 0.367}}}, "structure": {"cell": {"a": 3.581, "c": 15.058}, "sites": [["Na", "3a", 0, 0, 0], ["C", "3a", 0, 0, 0.4961], ["O", "3a", 0, 0, 0.577], ["N", "3a", 0, 0, 0.4176]], "relaxed_in": "r²SCAN", "starting_structure": "a calculated one from the Materials Project"}, "ground_state": {"method": "r²SCAN", "program": "dft", "energy_above_hull_meV_per_atom": 79, "magnetic_order": "none"}, "notes_on_the_results": {"notes": ["The remaining notes are on the crystal's structure and ground state.", "The crystal lies 79 meV per atom above another structure of this formula, one from our own calculations in space group R-3c."]}, "run_times": {"this_property": ["r²SCAN single point with electric field gradients (4 atoms, 864 k-points): 6 s on 4 vCPUs (AMD EPYC)."]}}